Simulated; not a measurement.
{"formula": "CeGd4P5", "space_group": "C2/m", "property": "relaxed structure and formation energy", "method": {"name": "r²SCAN", "program": "dft", "known_error": "On compounds other than oxides and halides in our tests, it missed measured formation enthalpies by 0.06 eV per atom and volumes by 1.6% on average. Its competing phases and elements may have used any of our builds. Put on one zero, their energies agreed within 0.13 meV per atom in nine of ten, but about one magnetic run in fifty ended in another state."}, "notes": ["A learned potential took the relaxation's first steps, and DFT finished it. No distortion of lower symmetry was looked for, except any that an order of spins or orbitals brings, so the crystal may be unstable against one.", "The hull is built from a list of measured and predicted phases of these elements, in the same method. Most of those were relaxed by a learned potential and then loosely by DFT, which in a few left the potential's cell as it was.", "The states at the Fermi level are averaged over about 0.1 eV.", "A label such as Gd1 counts that element's sites, in the structure's order.", "Our list of phases has no other structure of this formula, so none was compared.", "r²SCAN leaves the 4f electron of trivalent Ce at the Fermi level, which can make an insulator a metal. A partly filled 4f shell has several states in r²SCAN, and a calculation can end in one that is up to 0.1 eV per atom above the lowest.", "r²SCAN can give a metal moments that are too large, or that the real one lacks, and can choose the wrong order.", "The moment on Ce is the spin alone, without the orbital moment, which opposes the spin and is usually larger."], "caution": "Some of these results are doubtful; see the notes after them.", "structure": {"cell": {"a": 13.536, "b": 4.082, "c": 9.998, "beta": 119.49}, "sites": [["Ce", "2a", 0, 0, 0], ["Gd", "4i", 0.1999, 0, 0.7974], ["Gd", "4i", 0.4004, 0, 0.5989], ["P", "2c", 0, 0, 0.5], ["P", "4i", 0.2008, 0, 0.3021], ["P", "4i", 0.3986, 0, 0.101]], "relaxed_in": "r²SCAN", "before_relaxation": {"source": "a guess, made by putting other elements into another crystal's structure, and relaxing or resizing it with learned potentials", "space_group": "C2/m", "cell": {"a": 13.526, "b": 4.083, "c": 9.991, "beta": 119.48}, "sites": [["Ce", "2a", 0, 0, 0], ["Gd", "4i", 0.2003, 0, 0.7979], ["Gd", "4i", 0.4007, 0, 0.5988], ["P", "2c", 0, 0, 0.5], ["P", "4i", 0.2006, 0, 0.3031], ["P", "4i", 0.3976, 0, 0.1013]]}}, "values": {"formation_energy_eV_per_atom": -1.787, "energy_above_hull_meV_per_atom": 0, "cohesive_energy_eV_per_atom": 5.49, "band_gap_eV": 0.0, "states_at_fermi_level_per_eV_per_atom": 0.48, "unenhanced_sommerfeld_coefficient_mJ_per_K2_per_mol_of_atoms": 1.13, "density_g_per_cm3": 6.38, "volume_Å3_per_atom": 24.04, "magnetic_order": "antiferromagnetic", "kind_of_order_is_decided_in_this_method": false, "net_moment_μB_per_formula_unit": 0.0, "dimensions_of_bonding": 3, "is_polar": false, "nearest_neighbours_Å": {"Gd–P": 2.87, "Ce–P": 2.9}, "neighbours": {"Ce": "6 P at 2.90 Å [CeP₆ octahedron]", "Gd1": "6 P (1 at 2.87, 4 at 2.88 and 1 at 2.90 Å) [GdP₆ octahedron]", "Gd2": "6 P (1 at 2.87, 2 at 2.88 and 3 at 2.89 Å) [GdP₆ octahedron]", "P1": "6 Gd (2 at 2.87 and 4 at 2.88 Å)", "P2": "5 Gd (1 at 2.87, 2 at 2.88 and 2 at 2.89 Å) and 1 Ce at 2.90 Å", "P3": "4 Gd (2 at 2.88, 1 at 2.89 and 1 at 2.90 Å) and 2 Ce at 2.90 Å"}, "lowest_mixture_of_other_formulas": [{"formula": "CeGd5P6", "space_group": "C2/m", "share_of_atoms": 0.96, "formation_energy_eV_per_atom": -1.788, "structure_is_by_analogy": true}, {"formula": "CeP", "space_group": "Fm-3m", "share_of_atoms": 0.04, "formation_energy_eV_per_atom": -1.767, "structure_is_from": "the Materials Project"}], "energy_above_that_mixture_meV_per_atom": 0}, "notes_on_the_results": {"notes": ["Through its 6 P, Ce shares edges with 2 Ce and 10 Gd, and corners with 6 Gd. Through its 6 P, Gd1 shares edges with 3 Ce and 9 Gd, and corners with 2 Ce and 4 Gd (Gd–P–Gd 179 to 180°). Through its 6 P, Gd2 shares edges with 2 Ce and 10 Gd, and corners with 1 Ce and 5 Gd (Gd–P–Gd 179 to 180°).", "The formation energy is relative to fcc Ce, ferromagnetic hcp Gd and black P (measured enthalpies usually start from red P or else from white P, which lies higher).", "The relaxed crystal is itself among the listed phases, one built by analogy with a form of CeNp₄P₅.", "The magnetic order is undecided, since the lowest states are too close to rank with confidence."]}, "run_times": {"relaxation_and_ground_state": ["The learned potential PET-OMat, first guess at the structure, which DFT may not use (10 atoms): 10 s on 4 vCPUs (AMD EPYC).", "r²SCAN single point (10 atoms, 48 k-points, spin-polarised): 35 s on 4 vCPUs (Intel Xeon).", "r²SCAN single point, 38 runs (spin-polarised): from 13 s (10 atoms, 200 k-points, light settings) to 81 s (10 atoms, 450 k-points) on 16 vCPUs, summing to 20 min.", "r²SCAN relaxation (10 atoms, 189 k-points, spin-polarised, 5 steps): 30 s on 16 vCPUs (Intel Xeon).", "r²SCAN single point with band energies (20 atoms, 225 k-points, bands at 152 k-points, spin-polarised): 4.1 min on 16 vCPUs (Intel Xeon).", "Together these used 6.6 vCPU-hours."]}}